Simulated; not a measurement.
{"formula": "Fe3B", "space_group": "Pnma", "property": "surface energy and work function", "of": {"face": "(1 1 0)", "termination": "FeB, with 2 Fe at 0.44 Å beneath it as cut"}, "method": {"name": "r²SCAN on a slab", "program": "dft", "known_error": "In our r²SCAN tests on four faces of Fe and Ni, work functions were 0.25 to 1.0 eV too low, and Fe's mean surface energy matched measurement; other magnets' are untested."}, "notes": ["The slab was started in the crystal's magnetic order, and no other was tried at the face.", "The surface stress is rough: in our test on one face of a metal, it went from 0.8 to 1.9 N/m with the mesh and the thickness.", "The moments are sizes, for each element's outermost atoms, however deep those lie. Each is within a sphere whose radius is about 0.4 of its atom's shortest bond, so a change in that bond at the face changes the value by that alone.", "The cut breaks 48.1 Fe–Fe (2.42 to 2.89 Å) and 21.4 Fe–B (2.08 to 2.29 Å) bonds per nm², for the two new faces together.", "The slab is bare and stoichiometric. A learned potential (PET-OMat) chose its cut and starting positions, from which r²SCAN relaxed it. A reconstruction may have been missed, and no other thickness was tried.", "The remaining notes are on the crystal's structure and ground state.", "r²SCAN puts the magnetic metals Cr, Fe and Co too low in energy beside many of their compounds, so one that has been made can seem unstable, most of all where that element is among its competing phases.", "r²SCAN can give a metal moments that are too large, or that the real one lacks, and can choose the wrong order."], "values": {"surface_energy_J_per_m2": 2.65, "work_function_eV": 4.61, "tensile_surface_stress_averaged_over_directions_N_per_m": 2.4, "outer_atoms_move_out_from_slab_middle_A": {"B": -0.11, "Fe": -0.02}, "moment_within_spheres_of_topmost_atoms_μB": {"Fe": 2.81}, "their_moment_within_spheres_in_the_crystal_μB": {"Fe": 2.39}}, "structure": {"cell": {"a": 5.491, "b": 6.702, "c": 4.322}, "sites": [["Fe", "4c", 0.0196, 0.25, 0.1088], ["Fe", "8d", 0.1761, 0.0552, 0.6459], ["B", "4c", 0.386, 0.25, 0.9209]], "relaxed_in": "r²SCAN", "starting_structure": "a calculated one from the Materials Project", "slab": {"atoms": 48, "thickness_A": 12.7, "surface_cell": {"a": 4.32, "b": 8.66, "gamma": 90.0}}}, "ground_state": {"method": "r²SCAN", "program": "dft", "energy_above_hull_meV_per_atom": 21, "magnetic_order": "ferromagnetic"}, "run_times": {"this_property": ["The learned potential PET-OMat, first guess at the structure, which DFT may not use (16 atoms): 7 s on 4 vCPUs (AMD EPYC).", "The learned potential PET-OMat, screening and relaxations of candidate slabs, 4 runs (at most 96 atoms): from 45 s (1 face) to 2.5 min (12 faces) on 16 vCPUs (AMD EPYC), summing to 5.3 min.", "r²SCAN relaxation in a fixed cell, 3 runs (spin-polarised, cell with vacuum): from 73 s (32 atoms, 63 k-points, 6 steps) to 2.5 min (48 atoms, 45 k-points, 5 steps) on 16 vCPUs, summing to 5.1 min.", "r²SCAN single point, 6 runs (spin-polarised): from 33 s (16 atoms, 1,404 k-points) to 3.1 min (48 atoms, 91 k-points, cell with vacuum) on 16 vCPUs, summing to 8.5 min.", "Together these used 5.1 vCPU-hours.", "These runs were for 3 cuts of its faces together."]}}